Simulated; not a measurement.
{"formula": "Y4CuO7", "space_group": "C2/m", "property": "magnetic ground state among collinear orders", "method": {"name": "r²SCAN", "program": "dft", "known_error": "On insulators without a U in our tests, it told rightly whether a magnet has a net moment or is an antiferromagnet in 124 of 135, missed measured ordered moments by 0.4 μB on average, and gave an order to 9 of 22 that really have none. Its competing phases and elements may have used one too. Put on one zero, their energies agreed within 0.13 meV per atom in nine of ten, but about one magnetic run in fifty ended in another state."}, "notes": ["The moments are spins alone, and a site's is that within a sphere whose radius is about 0.4 of its atom's shortest bond.", "A label such as O2 counts that element's sites, in the structure's order."], "caution": "Some of these results are doubtful; see the notes after them.", "values": {"magnetic_order": "antiferromagnetic", "kind_of_order_is_decided_in_this_method": true, "net_moment_μB_per_formula_unit": 0.0, "site_moments_μB": {"Cu": [0.49, -0.49], "O2": [0.07, -0.07]}, "list_of_orders": [{"order": "the ground state's order (spins opposed in all of the Cu–Cu pairs at 3.85 Å)", "energy_meV_per_magnetic_atom": -79}, {"order": "no moments", "energy_meV_per_magnetic_atom": 0}]}, "structure": {"cell": {"a": 12.511, "b": 3.842, "c": 8.905, "beta": 133.77}, "sites": [["Y", "4i", 0.2531, 0, 0.8446], ["Y", "4i", 0.4134, 0, 0.6044], ["Cu", "2a", 0, 0, 0], ["O", "2b", 0, 0.5, 0], ["O", "4i", 0.0899, 0, 0.8917], ["O", "4i", 0.2056, 0, 0.5575], ["O", "4i", 0.3664, 0, 0.3026]], "relaxed_in": "r²SCAN", "starting_structure": "a calculated one from the Alexandria database"}, "ground_state": {"method": "r²SCAN", "program": "dft", "energy_above_hull_meV_per_atom": 59}, "notes_on_the_results": {"notes": ["By their coarse meshes of k-points, the list's energies can be several meV off.", "Spins are opposed in all of the Cu–Cu pairs at 3.84 Å. The spins form alternating (110) layers, 3.5 Å apart. The pairs that O bridges at over 140° are Cu–O–Cu at 3.84 Å (180°), all opposed.", "This is the lowest state found from eight collinear starts. The list's distances and energies, per Cu, are from rougher runs with fewer k-points, on the structure relaxed from parallel spins. With the two compared states relaxed and with the full k-points, this state lies 87 meV per Cu below the state without moments. In the list, the state at 0 is a metal.", "Without a U, the gap in r²SCAN of a compound with moments on an open d shell can be several times too narrow."]}}